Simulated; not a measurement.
{"formula": "Ta3O7F", "space_group": "Cmmm", "property": "band gap", "method": {"name": "HSE06, without phonons or spin–orbit coupling, but for the values that name the coupling", "program": "dft", "known_error": "In our tests on 25 oxides of early transition metals to which it gave 2 to 4 eV, HSE06 missed the measured gap, mostly an edge of absorption, by 0.4 eV on average, and was usually too wide."}, "notes": ["HSE06's band edges were sought on its k-mesh, at points where the ground state's bands lie at or near their edges, and where its own levels pointed to a narrower gap. So a place that symmetry doesn't fix is usually taken from those bands, and is only rough.", "The change that spin–orbit coupling makes to the gap is from HSE06 made self-consistent with it.", "Coordinates of k are in the reciprocal axes of the conventional cell."], "caution": "The crystal's structure or ground state is in some doubt; see the notes after the results.", "values": {"band_gap_eV": 3.5, "gap_type": "indirect, but nearly direct", "valence_top_at": "near k = (0.43, 0, 0.5)", "conduction_bottom_at": "zone-boundary point k = (0, 1, 0)", "least_direct_gap_eV": 3.52, "least_direct_gap_at": "zone-boundary point k = (0, 1, 0)", "band_gap_with_spin_orbit_eV": 3.49, "least_direct_gap_with_spin_orbit_eV": 3.51}, "structure": {"cell": {"a": 6.625, "b": 10.353, "c": 3.901}, "sites": [["Ta", "2a", 0, 0, 0], ["Ta", "4i", 0, 0.3162, 0], ["O", "2b", 0.5, 0, 0], ["O", "4j", 0, 0.2998, 0.5], ["O", "8p", 0.1898, 0.1415, 0], ["F", "2d", 0, 0, 0.5]], "relaxed_in": "r²SCAN", "starting_structure": "a calculated one from the Alexandria database"}, "ground_state": {"method": "r²SCAN", "program": "dft", "energy_above_hull_meV_per_atom": 62, "band_gap_eV": 2.52, "band_gap_with_spin_orbit_eV": 2.51, "magnetic_order": "none"}, "notes_on_the_results": {"notes": ["The remaining notes are on the crystal's structure and ground state.", "The crystal lies 62 meV per atom above another structure of this formula, one from the Materials Project in space group Cmmm too but with its atoms arranged differently."]}, "run_times": {"this_property": ["HSE06 single point with band energies, 2 runs (11 atoms): 13 s (45 k-points, bands at 2 k-points) and 20 s (90 k-points, bands at 5 k-points) on 16 vCPUs (AMD EPYC).", "HSE06+SOC single point with band energies (11 atoms, 45 k-points, bands at 2 k-points): 56 s on 16 vCPUs (AMD EPYC).", "Together these used 24 vCPU-minutes."]}}